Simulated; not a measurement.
{"step": "AlCl3* → AlCl2* + Cl*", "covered_by": "PF3*, 2 in the cell, or 1.9 a nm²", "face": "RuAl(100)", "about": "Part of a network of reactions for the thermal atomic layer deposition of RuAl on itself. The slab was cut from the crystal at rev-vdW-DF2's lattice (a = 2.993 Å), and is 8.8 Å thick, with its lowest 57% of atoms held and Al outermost. In rev-vdW-DF2 it had the lowest surface energy of 8 endings of 5 low-index faces that aren't polar, each in its smallest cell, at chemical potentials midway between those of the film's equilibria with its two neighbouring solids. In rev-vdW-DF2's tests of this slab with Cl, CO and an adatom, a finer k-mesh than the energies' moved an energy of adsorption by up to 0.02 eV (0.9%), a wider cell (where the site was the same) by 0.02 eV (0.9%), and more held layers by 0.02 eV (1.2%), where the percentages are of those energies' mean size.", "method": "Plane-wave PAW DFT in our DFT code. rev-vdW-DF2 made the structures and vibrations, from starts that learned potentials proposed, and r²SCAN+rVV10, optB88-vdW and RPBE are single points on those structures. optB88-vdW is close kin to rev-vdW-DF2, so their agreement shows little. RPBE has no dispersion, so it binds large fragments too weakly, to the slab and to each other. A star marks what is adsorbed. Energies are electronic, with no zero-point energy unless they say so. PET-MAD ran with D3 dispersion. The slab is Al48Ru36, with its lowest 48 atoms held, in a cell of 1.07 nm² by 27.5 Å, with a dipole correction. Its k-mesh is 2×2 shifted for structures and 3×3 for energies, which are extrapolated from a Gaussian smearing of 0.2 eV. Each energy had a search for lower electronic states. rev-vdW-DF2's also tested for a magnet, and the other methods have spin only where it found one. In a bond or a structure the slab's atoms are marked (s) and the layer's (l), and z is from the slab's highest atom under the layer alone. Atoms count as bonded within 1.22 times the sum of their covalent radii plus 0.1 Å, and hollows of different stacking aren't told apart. Wavenumbers are with the slab held still, so by the reduced mass the stretch of a bond to one of its atoms is too low, by up to about half where that atom is much the lighter. The layer is held still too, so the stretch of a heavy atom's bond to one of its light atoms can be several times too low. The layer's copies are spectators, and whatever the equation names is added to them. Every structure has that same count, which stay whole on the slab but are arranged anew, and its energy is taken against the layer alone, as its own search arranged it, which needn't be the lowest way. What is added can squeeze the spectators into the rest of a small cell, which can cost more than on a wide face at this coverage. Only a metal atom that is added, bare or in a complex, may bond to spectators, and not if one of its ligands is their like. Any other bond to one counts as another species, and so as another step. Whether such a layer would form, or last at a process's temperature, isn't tested here. Each reactant and product is at its lowest found, in a cell of its own with the whole layer. But AlCl3* was sought by landing the free molecule, so a lower form may lie behind a barrier. A path may pass through such a form, and the values still count from the given one.", "the_layer_alone_in_rev-vdW-DF2": {"copies_by_their_bonds": {"F to 1 Al (×2); P to 4 Al": 2}}, "search": "The learned potential PET-MAD began 18 scans and 40 guesses with the bonds half made, tried tops in 64 further arrangements of the spectators, and refined the lowest. DFT tried 2 of its lowest paths, and a lower one may exist. Moves between sites, of the spectators too, are taken to be faster than the step.", "known_errors": ["Against 15 barriers of small molecules on Ru, Rh, Ir and NiAl, derived from measurements (three are those of functionals that match molecular beams, one of them RPBE), the mean absolute error was 0.41 eV (46% of the mean size) in rev-vdW-DF2, 0.50 (55%) in r²SCAN+rVV10, 0.35 (39%) in optB88-vdW and 0.16 (18%) in RPBE. On average rev-vdW-DF2 put the 7 from the gas 0.56 eV (77%) too low, the 5 splittings on the surface 0.29 eV (31%) too low and the 3 recombinations 0.28 eV (22%) too high. In rev-vdW-DF2, 29 differences between them of over 0.2 eV (0.87 on average) were 58% off, and 86% had the right sign. So rev-vdW-DF2 missed our pass mark (0.2 eV and 25%, with differences under 50% off and 85% right in sign). RPBE met it. Trends between faces are barely tested. No measured case had a halogen, a precursor or a large ligand, or was on Mo or a silicide.", "In all 26 whole reactions that were checked against tabulated enthalpies (of metal halides, carbonyls and RuO₄), all four methods put the way from the gaseous precursor to the film too far uphill, by a mean 1.6 to 1.9 eV a molecule (47% to 57% of the mean size). Their spread doesn't show this error, and how it's shared among the steps is unknown.", "That check is of clean faces. Among spectators only two values were checked, water's binding among O on Ru and CO's barrier to burning among O on Rh (with 0.44 of a layer, against the measured 0.5), and the mean absolute error was 0.18 eV (20% of the mean size) in rev-vdW-DF2, 0.33 (37%) in r²SCAN+rVV10, 0.18 (21%) in optB88-vdW and 0.27 (30%) in RPBE. These are too few for a pass.", "A lower arrangement may exist. A fragment that is no step's reactant has seldom had such a start.", "Of 161 random states and tops on covered faces, a search twice as long from another seed found one lower by over 0.1 eV for 29 (18%), by 1.12 eV at most, and only a higher one for 25. It found one for 1 of the 2 that had none.", "In 14 random cases with no spin in the narrower cells, VASP's r²SCAN+rVV10 gave the saddles' heights over their two ends within 0.008 eV of this program's on average (1.0% of their mean size), and 0.04 eV at worst."], "outcome": "The top is a saddle that was converged on DFT's forces, with a negative curvature along its mode. DFT relaxations from its two sides gave the structures before and after it. Those could stop at 0.05 eV/Å, so either may be a shelf and no true minimum.", "top_above_the_reactants_eV": {"covered": {"rev-vdW-DF2": 0.5, "r²SCAN+rVV10": 0.6, "optB88-vdW": 0.49, "RPBE": 0.44, "range": "0.16 eV, 32% of their mean size (0.11 eV without RPBE)"}, "clean": {"rev-vdW-DF2": 0.57, "r²SCAN+rVV10": 0.69, "optB88-vdW": 0.54, "RPBE": 0.51}}, "top_above_the_free_molecule_eV": {"covered": {"rev-vdW-DF2": -1.97, "r²SCAN+rVV10": -2.05, "optB88-vdW": -2.07, "RPBE": -0.96, "range": "1.11 eV, 63% of their mean size (0.10 eV without RPBE)", "signs": "agree"}, "clean": {"rev-vdW-DF2": -1.98, "r²SCAN+rVV10": -1.97, "optB88-vdW": -2.03, "RPBE": -1.16}}, "rise_of_the_top_from_the_clean_face_eV": {"rev-vdW-DF2": 0.0, "r²SCAN+rVV10": -0.08, "optB88-vdW": -0.04, "RPBE": 0.2, "range": "0.28 eV, of values near zero (0.08 eV without RPBE)", "signs": "differ, but only by RPBE's"}, "entrance": "PET-MAD pressed the molecule through the layer onto the slab and lifted it off in several ways, and DFT relaxed only the highest point of the lowest one or two, with the height of its centre held and springs that keep its bonds from stretching far, which can raise it. A point whose layer then moved by over 0.8 Å is passed over, so the easiest way in may be lower. It lay 5.1 Å from the slab, and at -0.53 eV against the free molecule in rev-vdW-DF2. So no clear barrier over the gas was seen, but the potential may hide one further in. In rev-vdW-DF2 it takes 0.6 eV/Å to hold it there, so it's on a steep slope, and the top lies elsewhere. The layer moved by up to 0.6 Å in that relaxation, so a point further in may lie higher.", "rates": {"about": "By transition-state theory, at kT/h over the highest in free energy of the top and the two sides, with no tunnelling, diffusion or count of equivalent paths. Where two fragments meet, a constant is per site, and is to be multiplied by both coverages. The adsorbate's atoms vibrate harmonically on a rigid slab, with imaginary modes and those under 50 cm⁻¹ raised to that, which understates the entropy of what is loosely bound. They leave out the layer's own vibrations and the entropy of its arrangements. The products apart have no energy here, so no rise to them is counted.", "°C": [200, 300, 400], "forward": {"rev-vdW-DF2_zero_point_change_to_the_top_eV": -0.01, "rev-vdW-DF2_prefactor_over_the_top_at_300_°C_per_s": "6.4e+12", "log10_rate_constant_per_s": {"rev-vdW-DF2": [7.6, 8.5, 9.2], "r²SCAN+rVV10": [6.5, 7.6, 8.4], "optB88-vdW": [7.8, 8.7, 9.3], "RPBE": [8.3, 9.1, 9.7], "range": [1.8, 1.5, 1.3], "range_without_RPBE": [1.3, 1.1, 0.9]}}, "from_the_gas": {"about": "Of an ideal gas that is trapped at every collision, and then either leaves or takes this step, on 15 sites a nm². It assumes a free way to where the path begins, which may be a ready hole in the layer, so the real chance may be orders of magnitude lower.", "collisions_per_site_and_s_at_10_Pa": [7000.0, 6400.0, 5900.0], "log10_chance_per_collision_if_the_way_in_is_free": {"rev-vdW-DF2": [0.0, 0.0, 0.0], "r²SCAN+rVV10": [0.0, 0.0, 0.0], "optB88-vdW": [0.0, 0.0, 0.0], "RPBE": [0.0, 0.0, 0.0], "range": [0.0, 0.0, 0.0], "range_without_RPBE": [0.0, 0.0, 0.0]}}}, "in_rev-vdW-DF2": {"apart": {"AlCl3*": "Al to 4 Al and 1 Ru; Cl to 1 Al (×2)"}, "along_the_path": {"before": {"eV_against_the_top_on_the_structures_mesh": -0.5, "parting_Al1–Cl4_Å": 2.31, "bonded": "Al to 4 Al and 1 Ru; Cl to 1 Al (×2)"}, "top": {"eV_against_the_top_on_the_structures_mesh": 0.0, "parting_Al1–Cl4_Å": 3.25, "bonded": "Al to 4 Al and 1 Ru; Cl to 1 Al; Cl to 2 Al"}, "after": {"eV_against_the_top_on_the_structures_mesh": -0.01, "parting_Al1–Cl4_Å": 3.52, "bonded": "Al to 4 Al and 1 Ru; Cl to 1 Al; Cl to 2 Al"}}, "at_the_top": {"bonds_to_the_slab_Å": {"Al1–Ru(s)": [2.42], "Al1–Al(s)": [2.75, 2.87, 2.88, 2.99], "Cl3–Al(s)": [2.4], "Cl4–Al(s)": [2.32, 2.71]}, "own_bonds_Å": {"Al1–Cl2": 2.11, "Al1–Cl3": 2.27}, "bader_charge_e": -0.46, "bader_charges_e": {"Al1": 1.99, "Cl2": -0.78, "Cl3": -0.85, "Cl4": -0.82}, "work_function_eV": {"the_layer_alone": 5.1, "with_it": 5.5}, "wavenumbers_cm-1": "58i 45 74 79 107 136 169 187 210 244 372 540", "to_the_nearest_spectators_Å": ["Cl4–F(l) 3.32", "Cl2–P(l) 3.68"], "structure_Å": "Al1 0.00 0.00 1.65; Cl2 -1.21 -0.28 3.36; Cl3 2.13 0.29 2.38; Cl4 0.07 3.23 2.02; Ru(s) -0.17 -0.04 -0.76; Al(s) -0.59 2.28 0.01; Al(s) 2.15 0.41 -0.01; Al(s) -2.49 -0.48 0.07; Al(s) 0.32 -2.35 0.03; Al(s) 1.07 4.50 -0.16; F(l) -1.44 6.16 1.69; P(l) -4.46 -0.91 1.77"}}, "notes": ["The clean face's top is no saddle."], "run_times": ["a search for a fragment's layers with the learned potential PET-MAD (100 atoms): 693 s on 16 vCPUs (AMD EPYC).", "anneals by molecular dynamics, and relaxations with a learned potential, and not DFT (92 atoms): 126 s on one shared H100.", "relaxations with a learned potential, and not DFT (92 atoms): 1 s on one shared H100.", "rev-vdW-DF2 relaxation of a slab in our DFT code, 5 runs (92 atoms): 71 to 88 s each on 16 vCPUs (AMD EPYC, Intel Xeon).", "rev-vdW-DF2 single point on a slab in our DFT code, with a search for lower electronic states, 4 runs (92 to 96 atoms): 46 to 498 s each on 16 vCPUs (AMD EPYC, Intel Xeon).", "a search for a fragment's poses with the learned potential PET-MAD (88 atoms): 437 s on 16 vCPUs (AMD EPYC).", "a search for a step's saddles with the learned potential PET-MAD, 2 runs (88 to 96 atoms): 781 to 785 s each on 16 vCPUs (AMD EPYC, Intel Xeon).", "a search for a fragment's poses among spectators with the learned potential PET-MAD (96 atoms): 594 s on 16 vCPUs (AMD EPYC).", "rev-vdW-DF2 search for a saddle and its ends in our DFT code, with the learned potential PET-MAD choosing the steps (96 atoms): 753 s on 16 vCPUs (Intel Xeon).", "r²SCAN+rVV10 single point on a slab in our DFT code, with a search for lower electronic states, 2 runs (92 to 96 atoms): 138 to 267 s each on 16 vCPUs (AMD EPYC).", "optB88-vdW single point on a slab in our DFT code, with a search for lower electronic states, 2 runs (92 to 96 atoms): 45 to 46 s each on 16 vCPUs (AMD EPYC, Intel Xeon).", "RPBE single point on a slab in our DFT code, with a search for lower electronic states, 2 runs (92 to 96 atoms): 28 to 32 s each on 16 vCPUs (AMD EPYC).", "rev-vdW-DF2 force constants of an adsorbate by finite differences in our DFT code (96 atoms): 295 s on 16 vCPUs (AMD EPYC)."]}